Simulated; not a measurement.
{"formula": "HfIrBi", "space_group": "F-43m", "property": "Seebeck coefficient against doping and temperature", "of": {"carriers": "holes"}, "method": {"name": "Boltzmann equation at a constant relaxation time, on r²SCAN's bands with spin–orbit coupling", "program": "The DFT code and BoltzTraP2 26.3.1", "known_error": "In our tests on six undoped semimetals at 300 K, it had the wrong sign in four, and missed the measured coefficients by 9 to 177 μV/K. In later tests with the DFT code on ScAs and WSi₂, whose bands overlap by over 1 eV, it had the right signs, and missed their small coefficients by up to 7 μV/K. In our tests on 18 doped crystals with gaps under 1 eV in r²SCAN, it missed 76 measured coefficients by 24 μV/K in the median, and nine in ten by under 100."}, "notes": ["BoltzTraP2 interpolated the bands from 87 k-points that symmetry leaves distinct, and misses further points near the edges by about 1 meV.", "The undoped values hang on the gap, and the coefficient above all on the assumption that electrons and holes have the same relaxation time.", "Each mass is that of one parabolic band with as many holes and the same conductivity or Seebeck coefficient. Those are of the holes alone, and count the undoped crystal's own among them.", "While one sign of carrier conducts, the coefficient depends on how the relaxation time changes with energy, and not on its length. The second set of values has scattering in proportion to the density of states, which in doped crystals missed measurements by more, nearly always falling short, and sometimes had the wrong sign.", "Doping only moves the Fermi level in the static crystal's bands, which is crude at 10²¹ per cm³. Phonon drag and polarons are left out, and whether the crystal can be so doped or so heated isn't calculated."], "caution": "Some of these results are doubtful; see the notes after them.", "structure": {"cell": {"a": 6.417}, "sites": [["Hf", "4a", 0, 0, 0], ["Ir", "4c", 0.25, 0.25, 0.25], ["Bi", "4b", 0.5, 0.5, 0.5]], "relaxed_in": "r²SCAN", "starting_structure": "a calculated one from the Alexandria database"}, "values": {"net_doping_per_cm3": [1e+18, 1e+19, 1e+20, 1e+21], "seebeck_coefficient_microvolt_per_K": {"300 K": [-16, 110, 107, 44], "600 K": [-20, 29, 164, 87], "900 K": [-15, 9, 162, 126]}, "seebeck_coefficient_with_scattering_by_density_of_states_microvolt_per_K": {"300 K": [-87, -99, 40, 3], "600 K": [-76, -83, -39, 13], "900 K": [-70, -73, -76, 18]}, "conductivity_over_relaxation_time_1e18_per_ohm_m_s": {"300 K": [0.75, 0.84, 4.5, 34], "600 K": [2.0, 2.0, 4.5, 34], "900 K": [3.8, 3.7, 5.1, 32]}, "undoped_seebeck_coefficient_microvolt_per_K": {"300 K": -31, "600 K": -25, "900 K": -18}, "undoped_seebeck_coefficient_with_scattering_by_density_of_states_microvolt_per_K": {"300 K": -83, "600 K": -75, "900 K": -69}, "undoped_conductivity_over_relaxation_time_1e18_per_ohm_m_s": {"300 K": 0.78, "600 K": 2.1, "900 K": 3.8}, "undoped_carriers_of_each_sign_per_cm3": {"300 K": 3.7e+18, "600 K": 1.2e+19, "900 K": 2.7e+19}, "fermi_level_below_the_valence_band_top_eV": {"300 K": [-0.04, -0.01, 0.08, 0.32], "600 K": [-0.08, -0.05, 0.05, 0.31], "900 K": [-0.11, -0.1, 0.01, 0.28]}, "conductivity_mass_in_electron_masses": {"300 K": [0.56, 0.57, 0.62, 0.82], "600 K": [0.64, 0.64, 0.67, 0.84], "900 K": [0.71, 0.71, 0.73, 0.87]}, "seebeck_mass_in_electron_masses": {"300 K": [0.8, 0.81, 0.86, 1.5], "600 K": [0.9, 0.91, 0.96, 1.5], "900 K": [1.1, 1.1, 1.1, 1.6]}, "highest_power_factor_over_relaxation_time_1e10_W_per_m_K2_s": {"300 K": 6.6, "600 K": 25, "900 K": 51}, "doping_at_that_power_factor_per_cm3": {"300 K": 1e+21, "600 K": 1e+21, "900 K": 1e+21}, "seebeck_coefficient_at_that_power_factor_microvolt_per_K": {"300 K": 44, "600 K": 87, "900 K": 126}, "with_a_coefficient_of_at_least_100_microvolt_per_K": {"highest_power_factor_over_relaxation_time_1e10_W_per_m_K2_s": {"300 K": 5.2, "600 K": 21}, "doping_at_that_power_factor_per_cm3": {"300 K": 1e+20, "600 K": 6e+20}, "seebeck_coefficient_at_that_power_factor_microvolt_per_K": {"300 K": 106, "600 K": 100}}, "gap_of_these_bands_eV": 0.0}, "ground_state": {"method": "r²SCAN", "program": "dft", "energy_above_hull_meV_per_atom": 0, "magnetic_order": "none"}, "notes_on_the_results": {"notes": ["The undoped crystal's own electrons and holes change the coefficient by 10 μV/K or more up to 10¹⁹ per cm³ at 300 K, up to 10²⁰ at 600 K and up to 10²⁰ at 900 K, and the second set's often at heavier doping and lower temperature too. Those values, of which some even have their sign reversed, hang on the gap, and on giving electrons and holes the same relaxation time. HSE06 gives these bands no gap.", "The bands have next to no gap or overlap, against a gap or overlap of under 0.05 eV without spin–orbit coupling. A narrow gap or an overlap can change much with the method, and these results with it.", "Within 0.3 eV of their top, the valence bands have maxima at Γ (one valley).", "If the real crystal has a gap, even HSE06 may leave it too narrow or closed, since the structure was relaxed without one, which can move the bonds that set it.", "The highest power factor is sought among the dopings of 10¹⁷ to 10²¹ per cm³ that give the coefficient the carriers' own sign, and leave the Fermi level within 0.5 eV of the gap. At 300, 600 and 900 K it is still rising at one of those limits. At 300 and 600 K its coefficient is under 100 μV/K in size, so the carriers' own conduction of heat would leave a poor thermoelectric.", "The remaining notes are on the crystal's structure and ground state.", "The ground state's bands, in r²SCAN, touch or overlap only slightly, and that functional can close a real gap."]}, "run_times": {"this_property": ["r²SCAN+SOC single point with band energies, 4 runs (3 atoms, 9×9×9 k-mesh): from 16 s (bands at 47 k-points) to 20 s (bands at 28 k-points) on 4 vCPUs (Intel Xeon), summing to 71 s.", "BoltzTraP2, band interpolation and Boltzmann transport (3 atoms, 8 bands, 87 irreducible k-points): 11 s on 4 vCPUs (Intel Xeon).", "BoltzTraP2, band interpolation and search for valleys (3 atoms, 8 bands, 87 irreducible k-points): 9 s on 4 vCPUs (Intel Xeon).", "Together these used 6.1 vCPU-minutes."]}}